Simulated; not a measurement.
{"formula": "CaGa2As2", "space_group": "R-3m", "property": "point defect", "of": {"defect": "P on As's site"}, "method": {"name": "HSE06 supercell at one k-point, with the atoms held where r²SCAN left them after a search in PBEsol, and corrected for its size", "program": "VASP 6.6.1, with our DFT code for the band gap and the permittivities, and pydefect 0.10.1 for the correction", "known_error": "This sort of defect wasn't checked systematically, but donors' levels deeper than 0.1 eV were 0.3 eV from measured ones on average, and anion vacancies' 0.5 eV."}, "notes": ["Charges from +2 to −2 were calculated, in a supercell of 50 atoms whose images lie 10.3 Å apart. There, at one mean-value k-point, away from Γ, VASP relaxed 15 defect structures with PBEsol, and then, with r²SCAN, the best at each charge that the defect held. A relaxation stops, often at its first step in the second functional, once it is predicted to gain under 4 meV more in the first or 8 meV in the second, and that gain is counted. One that runs out of steps may have up to 50 meV left. The size correction (after Kumagai and Oba) uses a static permittivity of 16.5 to 19.5 by axis, from our DFT code's perturbation theory with r²SCAN. That functional gives this crystal a direct gap of only 0.23 eV, so the permittivity is a rough one, from a coarse k-mesh that avoids the points of high symmetry.", "VASP then ran HSE06 on one of the defect's structures and on the perfect cell, with the atoms held. Those are the states that were stable in r²SCAN or might become so, and the hybrid hasn't tested any other charge. The valence-band top is the perfect cell's highest level, moved by r²SCAN's step from its k-point to the true top, and the gap of 0.4 eV is HSE06's by our DFT code.", "An electron that might trap itself beside it wasn't sought. Only the nearest neighbours are listed, so longer bonds may be left out."], "caution": "Some of these results are doubtful; see the notes after them.", "values": {"host_band_gap_eV": 0.4, "stable_charges": [0], "transition_levels": []}, "structure": {"cell": {"a": 3.987, "c": 24.966}, "sites": [["Ca", "3a", 0, 0, 0], ["Ga", "6c", 0, 0, 0.4513], ["As", "6c", 0, 0, 0.2564]], "relaxed_in": "r²SCAN", "starting_structure": "a calculated one from the Materials Project"}, "ground_state": {"method": "r²SCAN", "program": "our DFT code", "energy_above_hull_meV_per_atom": 0, "magnetic_order": "none"}, "notes_on_the_results": {"notes": ["The defect is neutral at every Fermi level, with no level found in the gap. No positive state was found to be stable in the gap. No negative state was found to be stable in the gap.", "Counting from the valence-band top, the study from r²SCAN's energies, in the same gap, has no level in the gap.", "At a charge of 0, it has 3 Ga at 2.45 Å and 3 Ca at 2.96 Å, where As had 3 Ga at 2.52 Å and 3 Ca at 3.00 Å.", "Another form of this crystal is 2 meV per atom lower, so this one may be unstable to a distortion that this supercell can't hold.", "The remaining notes are on the crystal's structure and ground state.", "In r²SCAN, a gap as narrow as this crystal's is often half the real one, or less."]}, "run_times": {"this_property": ["Our DFT code, r²SCAN single point (5 atoms, 100 k-points): 5 s on 4 vCPUs (Intel Xeon 6975P-C).", "Our DFT code, HSE06 single point with band energies, 2 runs (5 atoms, 196 k-points, bands at 3 k-points): 32 to 47 s each on 16 vCPUs (AMD EPYC).", "Our DFT code, r²SCAN single point with band energies (5 atoms, 200 k-points, bands at 4 k-points): 8 s on 4 vCPUs (AMD EPYC 9R45).", "Our DFT code, r²SCAN DFPT permittivity and Born charges with their ground state (5 atoms, 100 k-points): 3.2 min on 4 vCPUs (Intel Xeon 6975P-C).", "Our DFT code, r²SCAN DFPT Γ-point phonons with their ground state (5 atoms, 100 k-points): 12 min on 4 vCPUs (AMD EPYC 7R32).", "pydefect, finite-size charge corrections, 12 runs: 2 to 3 s each on 4 vCPUs (AMD EPYC), summing to 35 s.", "Its runs, timed or not, include those on the perfect crystal, and the semilocal search for the defect's structures."]}}